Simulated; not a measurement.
{"formula": "WMoTe2Se2", "space_group": "P3m1", "property": "refractive index and optical absorption", "method": {"name": "r²SCAN+rVV10 by independent particles, moved to HSE06's gap, without excitons, local fields, phonons or spin–orbit coupling", "program": "dft", "known_error": "In our test on PbTe, whose gap spin–orbit coupling nearly closes, this method falsely made it a solar cell of 28% efficiency."}, "notes": ["Local fields would lower the index and the absorption most for light polarised perpendicular to its layers. In our tests on four layered semiconductors, that index less the one within the layers was 0.2 to 0.6 too high, so a large birefringence may be half the real one, and a small one many times too small or of the wrong sign. If p, d or f levels of W and Te form a band edge, spin–orbit coupling mixes them, which can brighten a weak or forbidden transition, though not one that parity forbids, and can shrink the spread between polarisations.", "The remaining notes are on the crystal's structure and ground state.", "The ground state's two gaps alone don't show whether spin–orbit coupling has inverted the bands.", "With spin–orbit coupling a gap in r²SCAN+rVV10 is usually too narrow, unless the bands are inverted, so it needn't be nearer the real one than the gap without."], "caution": "Some of these results are doubtful; see the notes after them.", "values": {"refractive_index_at_long_wavelengths": 3.78, "electronic_permittivity": 14.3, "refractive_index_at_589_nm": 4.31, "refractive_index_at_589_nm_by_polarisation": {"across c": 4.59, "along c": 3.72}, "birefringence_at_long_wavelengths": 0.791, "birefringence_at_589_nm": 0.863, "abbe_number": null, "onset_of_direct_absorption_at_1_per_μm_eV": 1.49, "onset_above_band_gap_eV": 0.83, "onset_of_direct_absorption_at_10_per_μm_eV": 1.62, "direct_absorption_at_589_nm_per_μm": 18, "efficiency_of_an_ideal_solar_cell_0.5_μm_thick_by_direct_absorption_percent": 11.0}, "structure": {"cell": {"a": 3.415, "c": 27.351}, "sites": [["W", "1a", 0, 0, 0], ["W", "1b", "1/3", "2/3", 0.2505], ["Mo", "1a", 0, 0, 0.5], ["Mo", "1b", "1/3", "2/3", 0.7495], ["Te", "1a", 0, 0, 0.1829], ["Te", "1a", 0, 0, 0.3181], ["Te", "1a", 0, 0, 0.6821], ["Te", "1a", 0, 0, 0.8169], ["Se", "1b", "1/3", "2/3", 0.0595], ["Se", "1b", "1/3", "2/3", 0.4407], ["Se", "1b", "1/3", "2/3", 0.5593], ["Se", "1b", "1/3", "2/3", 0.9405]], "relaxed_in": "r²SCAN+rVV10", "starting_structure": "a calculated one from the Alexandria database"}, "ground_state": {"method": "r²SCAN+rVV10", "program": "dft", "energy_above_hull_meV_per_atom": 53, "magnetic_order": "none"}, "notes_on_the_results": {"notes": ["Spin–orbit coupling takes much of HSE06's gap, so this spectrum, which lacks it, may be far from the real one.", "Every transition is moved up by 0.23 eV, which makes the least direct gap 0.65 eV, as in HSE06. That is also its band gap.", "The transition across r²SCAN+rVV10's least direct gap, at K, is forbidden or nearly so: its Kane energy 2|p|²/m is under 0.01 eV. The first transition at that point whose mean Kane energy is 1 eV or more lies 0.89 eV higher.", "Direct absorption that is under 1 per μm, but can still matter in a thick piece, begins at the least direct gap of 0.65 eV.", "Some polarisation reaches 1 per μm at 1.48 eV, and at 1.81 eV all of them do, a spread of 0.33 eV. By axis, it is first reached at 1.48 eV across c and 1.81 eV along c.", "Up to 8 eV, the mean ε₂, smoothed by 0.1 eV, has peaks of 16 at 2.8 eV and 17 at 4.7 eV.", "Light of 589 nm lies above the direct gap, so the index there is the real part of a complex one, which we haven't tested and which can change fast with the wavelength. The mean index doesn't rise from 656 nm to 486, where it is 4.77 and 4.58, so it has no Abbe number.", "Sunlight (AM1.5G) offers 61.1 mA/cm² above the band gap of 0.65 eV, of which a film 500 nm thick on a mirror, with no reflection at its front, absorbs 32.8. With only the radiative loss of a perfect absorber with that gap, a film's efficiency would be 11.0%.", "Spin–orbit coupling, which is left out, narrows the least direct gap by 0.32 eV, and may move the onsets by as much. A solar cell's efficiency could be far from this one.", "Spin–orbit coupling may invert these bands, which would make this spectrum's edge false.", "The onsets share the error of HSE06's gap. In our tests on 27 semiconductors to which it gave under 1 eV, HSE06 missed the measured gap by 0.2 eV on average.", "The remaining notes are on the crystal's structure and ground state.", "Another structure of this formula, one from the Materials Project in space group P-3m1, lies 18 meV per atom below the crystal.", "In r²SCAN+rVV10, a gap as narrow as this crystal's is often half the real one, or less."]}, "run_times": {"this_property": ["HSE06 single point with band energies (12 atoms, 64 k-points, bands at 5 k-points): 2.1 min on 16 vCPUs (Intel Xeon).", "HSE06 single point (12 atoms, 64 k-points): 49 s on 16 vCPUs (Intel Xeon).", "r²SCAN+rVV10 single point with independent-particle optics (12 atoms, 144 k-points, 164 bands, k·p interpolation between the k-points): 2.4 min on 4 vCPUs (Intel Xeon).", "r²SCAN+rVV10 single point with independent-particle optics (12 atoms, 144 k-points, 1 k-point for the optics, 36 empty bands): 2.2 min on 4 vCPUs (Intel Xeon).", "Together these used 65 vCPU-minutes."]}}